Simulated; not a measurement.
{"formula": "Hf2RuAu6", "space_group": "C2/m", "property": "plasma frequency and Fermi velocity", "method": {"name": "r²SCAN", "program": "The DFT code and BoltzTraP2 26.3.1", "known_error": "In our tests on 28 metals, its plasma frequencies missed the measured ones by 13% in the median and were mostly too high, most of all in the magnets Fe and FeSn, at 1.7 and 2.6 times the measured."}, "notes": ["BoltzTraP2 interpolated the bands from 396 irreducible k-points. The sums over the Fermi surface are at 300 K, without spin–orbit coupling. The plasma frequency is Drude's, unscreened. All electrons are taken to have one mean free path λ, which isn't calculated. Correlations that make electrons heavier are left out."], "structure": {"cell": {"a": 13.064, "b": 3.851, "c": 6.728, "beta": 111.4}, "sites": [["Hf", "4i", 0.4448, 0, 0.7001], ["Ru", "2a", 0, 0, 0], ["Au", "4i", 0.1035, 0, 0.6629], ["Au", "4i", 0.2231, 0, 0.3365], ["Au", "4i", 0.3356, 0, 0.9988]], "relaxed_in": "r²SCAN", "starting_structure": "a calculated one from the Alexandria database"}, "values": {"plasma_frequency_eV": 3.84, "rms_fermi_velocity_1e5_m_per_s": 5.17, "resistivity_times_mean_free_path_1e-16_ohm_m2": 19.5, "lowest_plasma_frequency_eV": 3.39, "highest_plasma_frequency_eV": 4.1, "resistivity_times_mean_free_path_along_best_axis_1e-16_ohm_m2": 16.6, "resistivity_times_mean_free_path_along_worst_axis_1e-16_ohm_m2": 23.4}, "ground_state": {"method": "r²SCAN", "program": "dft", "energy_above_hull_meV_per_atom": 53, "magnetic_order": "none"}, "notes_on_the_results": {"notes": ["The plasma frequency is 4.10 eV at 15° from c, 3.99 along b and 3.39 at 15° from the normal to the bc plane, with a root mean square of 3.84. On their own k-mesh, these sums have 0.37 states per eV and atom at the Fermi level.", "The resistivity times λ is 16.6 × 10⁻¹⁶ Ω m² at 19° from c, 19.6 along b and 23.4 at 19° from the normal to the bc plane, with a harmonic mean of 19.5."]}, "run_times": {"this_property": ["r²SCAN single point with band energies, 3 runs (9 atoms, 300 k-points): from 16 s (bands at 396 k-points) to 24 s (bands at 144 k-points) on 16 vCPUs, summing to 58 s.", "BoltzTraP2, band interpolation and Boltzmann transport, 2 runs (9 atoms, 5 bands): 9 s (396 irreducible k-points) and 10 s (144 irreducible k-points) on 4 vCPUs (AMD EPYC).", "Together these used 17 vCPU-minutes."]}}